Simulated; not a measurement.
{"formula": "Ca4CmO(BO3)3", "space_group": "Cm", "property": "electric field gradients and quadrupole couplings", "method": {"name": "r²SCAN", "program": "dft", "known_error": "In our tests on 74 crystals, none a known magnet or with a U, 83 quadrupole couplings lay typically 10% from the measured ones, but small ones can be far off, and in four salts with nearly degenerate d orbitals Fe's Mössbauer splittings were mostly 1.6 to 3 times too large."}, "notes": ["The gradients are for atoms at rest. Vzz is the tensor's principal value of largest size. A coupling is the size of eQVzz/h, for the isotope's tabulated quadrupole moment Q (Stone, IAEA, INDC(NDS)-0833, 2021). A site's number counts its element's sites in the structure's order.", "Spin–orbit coupling is left out, which can move the gradients at and beside Cm. In our tests it moved some heavy elements' by next to nothing, and Bi's in Bi₂Se₃ by over half.", "The gradients are those of the magnetic state, whose order, uneven filling of the orbitals or slight distortion can give a site a gradient or an asymmetry that the structure's symmetry forbids. Where it makes a site's atoms differ, the largest is given. An NQR line leaves out the hyperfine field of that order, which would split it.", "The remaining notes are on the crystal's structure and ground state.", "Nearly all the compounds of Cm from which the hull is built are copies of like elements' compounds, so a missing competing phase is likelier than usual.", "The gap in r²SCAN is typically 20 to 30% too narrow, by our tests.", "With spin–orbit coupling a gap in r²SCAN is usually too narrow, so it needn't be nearer the real one than the gap without.", "r²SCAN can choose the wrong magnetic order, or give one to a crystal that really has none."], "caution": "Some of these results are doubtful; see the notes after them.", "values": {"sites": {"Ca1": {"Vzz_1e21_V_per_m2": 2.83, "asymmetry": 0.38, "isotope": "43Ca", "quadrupole_coupling_size_MHz": 2.79, "highest_NQR_line_MHz": 0.589}, "Ca2": {"Vzz_1e21_V_per_m2": 1.27, "asymmetry": 0.99, "isotope": "43Ca", "quadrupole_coupling_size_MHz": 1.25, "highest_NQR_line_MHz": 0.24}, "Cm": {"Vzz_1e21_V_per_m2": null}, "B1": {"Vzz_1e21_V_per_m2": 2.74, "asymmetry": 0.05, "Vzz_axis": "along c", "isotope": "11B", "quadrupole_coupling_size_MHz": 2.69, "highest_NQR_line_MHz": 1.34}, "B2": {"Vzz_1e21_V_per_m2": 2.69, "asymmetry": 0.09, "Vzz_axis": "at 89° to its shortest bond (to O)", "isotope": "11B", "quadrupole_coupling_size_MHz": 2.64, "highest_NQR_line_MHz": 1.32}, "O1": {"Vzz_1e21_V_per_m2": -0.53, "asymmetry": 0.03, "isotope": "17O", "quadrupole_coupling_size_MHz": 0.33, "highest_NQR_line_MHz": 0.099}, "O2": {"Vzz_1e21_V_per_m2": -5.64, "asymmetry": 0.8, "isotope": "17O", "quadrupole_coupling_size_MHz": 3.49, "highest_NQR_line_MHz": 0.955}, "O3": {"Vzz_1e21_V_per_m2": -5.76, "asymmetry": 0.57, "isotope": "17O", "quadrupole_coupling_size_MHz": 3.56, "highest_NQR_line_MHz": 1.01}, "O4": {"Vzz_1e21_V_per_m2": -5.99, "asymmetry": 0.58, "isotope": "17O", "quadrupole_coupling_size_MHz": 3.71, "highest_NQR_line_MHz": 1.05}, "O5": {"Vzz_1e21_V_per_m2": -5.34, "asymmetry": 0.64, "isotope": "17O", "quadrupole_coupling_size_MHz": 3.31, "highest_NQR_line_MHz": 0.929}, "O6": {"Vzz_1e21_V_per_m2": -5.08, "asymmetry": 0.91, "isotope": "17O", "quadrupole_coupling_size_MHz": 3.15, "highest_NQR_line_MHz": 0.844}}}, "structure": {"cell": {"a": 8.117, "b": 16.003, "c": 3.58, "beta": 101.26}, "sites": [["Ca", "4b", 0, 0.1135, 0], ["Ca", "4b", 0.1247, 0.3185, 0.333], ["Cm", "2a", 0.3565, 0, 0.6692], ["B", "2a", 0.7378, 0, 0.3753], ["B", "4b", 0.3096, 0.1952, 0.7557], ["O", "2a", 0.1797, 0, 0.0889], ["O", "2a", 0.5645, 0, 0.2781], ["O", "4b", 0.1543, 0.1713, 0.5568], ["O", "4b", 0.323, 0.4252, 0.4234], ["O", "4b", 0.325, 0.2698, 0.9483], ["O", "4b", 0.449, 0.1448, 0.7569]], "relaxed_in": "r²SCAN", "starting_structure": "a guess, made by putting other elements into another crystal's structure, with its cell estimated from like compounds, by learned potentials and a fit to DFT's volumes"}, "ground_state": {"method": "r²SCAN", "program": "dft", "energy_above_hull_meV_per_atom": 0, "magnetic_order": "antiferromagnetic"}, "notes_on_the_results": {"notes": ["In 10²¹ V/m², Vzz comes out as −34.9 (asymmetry 0.79) at Cm. That isn't given as a value, since the f shell may be partly filled, and this calculation can't be relied on for which of its orbitals are filled.", "By Löwdin's projections, B1's p orbital along the axis of Vzz holds 0.55 electrons, and the two across it 0.65 each on average; B2's p orbital along the axis of Vzz holds 0.56 electrons, and the two across it 0.65 each on average. These counts move charge from anions to cations, so they compare only between sites with like neighbours, and to about 0.03 electron. In our tests an imbalance of under 0.2 electron followed the gradient poorly.", "Where the asymmetry is near 1, Vzz's sign and axis say little."]}, "run_times": {"this_property": ["r²SCAN single point with electric field gradients (36 atoms, 96 k-points, spin-polarised): 98 s on 16 vCPUs (Intel Xeon).", "r²SCAN single point (36 atoms, 96 k-points, spin-polarised): 2.4 min on 16 vCPUs (Intel Xeon).", "Together these used 64 vCPU-minutes."]}}